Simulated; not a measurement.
{"formula": "CsMo2O3(PO4)2", "space_group": "P2_1/c", "property": "relaxed structure and formation energy", "method": {"name": "r²SCAN+U (U = 2.7 eV on Mo)", "program": "dft", "known_error": "On oxides and halides with a U in our tests, it missed measured formation enthalpies by 0.03 eV per atom and volumes by 1% on average. Its competing phases and elements may have used any of our builds. Put on one zero, their energies agreed within 0.13 meV per atom in nine of ten, but about one magnetic run in fifty ended in another state."}, "notes": ["The hull is built from a list of measured and predicted phases of these elements, in the same method. Most of those were relaxed by a learned potential and then loosely by DFT, which in a few left the potential's cell as it was.", "The energies of the metals with a U, and of O₂, F₂ and Cl₂, each have a shift that is fitted to measured formation enthalpies.", "A label such as Mo1 counts that element's sites, in the structure's order.", "The formation energy is relative to bcc Cs, Mo's fitted energy, black P (measured enthalpies usually start from red P or else from white P, which lies higher) and O₂'s fitted energy.", "Our list of phases has no other structure of this formula, so none was compared.", "The gap in r²SCAN+U may be too narrow, but a U on Mo or W can also open a gap in a crystal that is really a metal.", "r²SCAN+U can choose the wrong magnetic order, or give one to a crystal that really has none.", "A U can give moments to a compound with one d electron that really has none, as it does the metal SrVO₃, and VO₂, whose ions really pair."], "caution": "Some of these results are doubtful; see the notes after them.", "structure": {"cell": {"a": 10.187, "b": 8.762, "c": 11.586, "beta": 104.15}, "sites": [["Cs", "4e", 0.0933, 0.232, 0.0726], ["Mo", "4e", 0.1977, 0.728, 0.2249], ["Mo", "4e", 0.382, 0.2424, 0.8867], ["P", "4e", 0.2954, 0.5844, 0.9888], ["P", "4e", 0.4781, 0.0788, 0.1655], ["O", "4e", 0.0504, 0.6381, 0.2258], ["O", "4e", 0.1594, 0.6138, 0.6381], ["O", "4e", 0.2086, 0.6718, 0.8797], ["O", "4e", 0.2174, 0.5972, 0.0874], ["O", "4e", 0.2346, 0.1566, 0.8214], ["O", "4e", 0.2948, 0.0855, 0.4602], ["O", "4e", 0.384, 0.6606, 0.2991], ["O", "4e", 0.3891, 0.1199, 0.25], ["O", "4e", 0.403, 0.124, 0.0401], ["O", "4e", 0.4347, 0.6525, 0.026], ["O", "4e", 0.4997, 0.5941, 0.6745]], "relaxed_in": "r²SCAN+U (U = 2.7 eV on Mo)", "before_relaxation": {"source": "a measured one from the Crystallography Open Database", "space_group": "P2_1/c", "cell": {"a": 10.047, "b": 8.655, "c": 11.597, "beta": 104.27}, "sites": [["Cs", "4e", 0.0935, 0.2362, 0.0723], ["Mo", "4e", 0.1958, 0.724, 0.2267], ["Mo", "4e", 0.3823, 0.2443, 0.8878], ["P", "4e", 0.2923, 0.5863, 0.9879], ["P", "4e", 0.4752, 0.081, 0.1646], ["O", "4e", 0.047, 0.634, 0.2248], ["O", "4e", 0.154, 0.613, 0.642], ["O", "4e", 0.2034, 0.682, 0.8839], ["O", "4e", 0.2153, 0.594, 0.088], ["O", "4e", 0.236, 0.154, 0.8225], ["O", "4e", 0.2861, 0.083, 0.4504], ["O", "4e", 0.3843, 0.658, 0.2999], ["O", "4e", 0.388, 0.12, 0.2509], ["O", "4e", 0.397, 0.131, 0.0435], ["O", "4e", 0.4341, 0.65, 0.0259], ["O", "4e", 0.4957, 0.595, 0.6687]]}}, "values": {"formation_energy_eV_per_atom": -2.287, "energy_above_hull_meV_per_atom": 0, "band_gap_eV": 2.12, "gap_is_direct": true, "least_direct_gap_eV": 2.12, "density_g_per_cm3": 3.73, "volume_Å3_per_atom": 15.67, "magnetic_order": "antiferromagnetic", "kind_of_order_is_decided_in_this_method": true, "net_moment_μB_per_formula_unit": 0.0, "dimensions_of_bonding": 3, "is_polar": false, "nearest_neighbours_Å": {"P–O": 1.5, "Mo–O": 1.68, "Cs–O": 3.05}, "neighbours": {"Cs": "12 O at 3.05 to 3.61 Å [1 more O at 4.05 Å]", "Mo1": "5 O (2 at 1.70 and 3 at 1.97 to 2.01 Å, the nearest two 108° apart) [distorted MoO₅ trigonal bipyramid]", "Mo2": "6 O (1 at 1.68 and 5 at 2.01 to 2.11 Å) [MoO₆ octahedron, uneven bonds, angles 84 to 97°]", "P1 and P2": "4 O at 1.50 to 1.56 Å", "O1 and O5": "1 Mo at 1.68 to 1.70 Å and 2 Cs (1 at 3.05 to 3.15 and 1 at 3.59 to 3.61 Å)", "O2": "1 Mo at 1.70 Å and 2 Cs at 3.16 and 3.25 Å", "O3, O6, O8 and O9": "1 P at 1.52 to 1.56 Å, 1 Mo at 1.98 to 2.04 Å (P–O–Mo 142 to 153°) and 1 Cs at 3.13 to 3.40 Å", "O4": "1 P at 1.55 Å, 1 Mo at 2.01 Å (P–O–Mo 143°) and 2 Cs at 3.43 and 3.58 Å", "O7, O10 and O11": "1 P at 1.50 to 1.54 Å and 1 Mo at 1.97 to 2.11 Å (P–O–Mo 135 to 167°)"}, "shortest_distances_of_other_pairs_Å": {"Cs–P": 3.96, "Cs–Mo": 3.97}, "lowest_mixture_of_other_formulas": [{"formula": "CsMoO2(PO4)", "space_group": "Fddd", "share_of_atoms": 0.562, "formation_energy_eV_per_atom": -2.305, "structure_is_from": "the Materials Project"}, {"formula": "MoO(PO4)", "space_group": "P4/n", "share_of_atoms": 0.438, "formation_energy_eV_per_atom": -2.251, "structure_is_from": "the Materials Project"}], "energy_above_that_mixture_meV_per_atom": -5}, "measured": ["Measured at an unlisted temperature: a = 10.047 Å, b = 8.655 Å, c = 11.597 Å and β = 104.27° (Hoareau et al., Journal of Solid State Chemistry, 1995; COD 1001655). The relaxed volume is 2.6% larger. In the measured cell, the relaxed fractional coordinates put every atom within 0.13 Å of its measured place.", "Measured: volume 15.27 Å³/atom (diffraction)."], "notes_on_the_results": {"notes": ["DFT reaches this structure both by itself and after a learned potential has taken the relaxation's first steps. No distortion of lower symmetry was looked for, except any that an order of spins or orbitals brings, so the crystal may be unstable against one.", "Through its 5 O, Mo1 shares corners with 3 P. Through its 6 O, Mo2 shares corners with 5 P. Through its 4 O, each P shares corners with 4 Mo. That count leaves out Cs.", "The relaxed crystal is itself among the listed phases, one from the Materials Project, and the Materials Project or the COD lists a sample in its space group.", "Occupations of the d shells' natural orbitals, out of 1 for each spin, with U = 2.7 eV on Mo: Mo1, 0.43, 0.42, 0.38, 0.37, 0.35 in both spins; Mo2, majority 0.97, 0.41, 0.37 × 2, 0.31 and minority 0.38, 0.31 × 2, 0.30, 0.16.", "The electrons with a U may settle in several states, and this is the lowest that a search found in this cell.", "The band gap is direct, at the zone-boundary point k = (0.5, 0, 0). The valence bands are as high at the zone-boundary point k = (0.5, 0, −0.5), to within 0.01 eV. Here k is in the reciprocal axes of the conventional cell."]}, "run_times": {"relaxation_and_ground_state": ["The learned potential PET-MAD, first guess at the structure, which DFT may not use (64 atoms): 18 s on 4 vCPUs (AMD EPYC).", "r²SCAN+U single point, 6 runs (64 atoms, spin-polarised): from 35 s (8 k-points, light settings) to 76 s (12 k-points) on 4 vCPUs (Intel Xeon), summing to 6.0 min.", "r²SCAN+U single point (64 atoms, 48 k-points, spin-polarised): 74 s on 16 vCPUs (AMD EPYC).", "r²SCAN+U single point (64 atoms, 48 k-points, spin-polarised): 6 s on one H100 GPU.", "r²SCAN+U search for the lowest filling of the orbitals, 3 runs (64 atoms, 4 k-points, spin-polarised, light settings): 1.8 to 5.8 min each on 4 vCPUs, summing to 12 min.", "r²SCAN+U relaxation (64 atoms, 12 k-points, spin-polarised, 7 steps): 78 s on 16 vCPUs (AMD EPYC).", "r²SCAN+U relaxation (64 atoms, 8 k-points, spin-polarised, 8 steps): 2.0 min on 4 vCPUs (AMD EPYC 9R45).", "r²SCAN+U single point, 15 runs: from 11 s (64 atoms, 12 k-points, light settings) to 2.0 min (64 atoms, 48 k-points, spin-polarised) on 16 vCPUs (AMD EPYC), summing to 11 min.", "r²SCAN+U single point with band energies, 2 runs (64 atoms, 48 k-points, spin-polarised): 4.1 min (bands at 45 k-points) and 4.2 min (bands at 57 k-points) on 16 vCPUs (AMD EPYC).", "Together these used 7.1 vCPU-hours and 6 s of an H100."]}}